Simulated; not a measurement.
{"formula": "InAlP2", "space_group": "I-42d", "property": "relaxed structure and ground state", "method": {"name": "r²SCAN", "program": "dft", "in_general": "The crystal is relaxed with density functional theory in a plane-wave PAW code, using r²SCAN, a meta-GGA functional, with spin. DFT starts from a learned potential's guess (PET-MAD or PET-OMat) where that lies near the starting structure, and from the starting structure too where the guess goes far. A few collinear magnetic orders are tried wherever a moment survives, and the relaxation keeps the starting symmetry unless such an order lowers it. All this is at 0 K, for perfectly ordered crystals, without zero-point energy, spin–orbit coupling, a Hubbard U or long-range dispersion forces.", "caveats": ["The real crystal is zinc blende with In and Al at random. This is an ordered model of it, of the chalcopyrite type."]}, "values": {"volume_Å3_per_atom": 22.92, "density_g_per_cm3": 3.69, "formation_energy_eV_per_atom": -0.562, "cohesive_energy_eV_per_atom": 3.75, "band_gap_eV": 2.0, "least_direct_gap_eV": 2.0, "magnetic_order": "none"}, "structure": {"cell": {"a": 5.691, "c": 11.327}, "sites": [["In", "4a", 0, 0, 0], ["Al", "4b", 0, 0, 0.5], ["P", "8d", 0.2773, 0.25, 0.125]], "relaxed_in": "r²SCAN", "starting_structure": "a calculated one from the Alexandria database", "before_relaxation": {"space_group": "I-42d", "cell": {"a": 5.725, "c": 11.394}, "sites": [["In", "4a", 0, 0, 0], ["Al", "4b", 0, 0, 0.5], ["P", "8d", 0.2781, 0.25, 0.125]]}}, "notes_on_the_results": {"notes": ["Relaxed InAlP₂: space group I-42d, 8 atoms in the primitive cell, 22.92 Å³ per atom, 3.69 g/cm³", "Neighbours: In has 4 P at 2.55 Å [InP₄ tetrahedron]. Al has 4 P at 2.37 Å [AlP₄ tetrahedron]. P has 2 Al at 2.37 Å and 2 In at 2.55 Å.", "Formation energy: −0.562 eV per atom, from tetragonal In (space group I4/mmm), fcc Al (space group Fm-3m) and black P (space group Cmce; measured enthalpies usually start from red P or else from white P, which lies higher).", "Magnetism: no moments survive from a start with parallel spins.", "Band gap (r²SCAN): 2.00 eV, direct, at Γ."]}, "run_times": {"this_calculation": ["The learned potential PET-MAD, first guess at the structure, which DFT may not use (8 atoms): 18 s on 4 vCPUs (Intel Xeon).", "r²SCAN single point, 2 runs (8 atoms): 7 s (200 k-points) and 8 s (75 k-points, spin-polarised) on 4 vCPUs (AMD EPYC).", "r²SCAN relaxation (8 atoms, 75 k-points, 4 steps): 9 s on 4 vCPUs (AMD EPYC).", "r²SCAN single point with band energies, 2 runs (8 atoms, 75 k-points): 8 s (bands at 38 k-points) and 8 s (bands at 11 k-points) on 4 vCPUs (AMD EPYC).", "Together these used 3.9 vCPU-minutes."]}}